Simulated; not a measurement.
{"formula": "NiV2Te4", "space_group": "C2/m", "property": "Bader charges", "method": {"name": "r²SCAN, with Bader's analysis of the density", "program": "our DFT code", "known_error": "In our tests on over 100 crystals, our DFT code's and VASP's mean charges of an element differed by 0.01 e in the median, and by about 0.3 e at most, in perchlorates, where our DFT code's match a calculation with all the electrons."}, "notes": ["Sites are numbered by element in the order of the structure's list, and are given only where an element's atoms differ by 0.05 e or more.", "A Bader charge is not an oxidation state: in a salt it's usually smaller, and in an alloy it also counts how the atoms share the space.", "Our own script averages the atoms' charges, and gives any maximum of the density on a bond between two like atoms of a non-metal or metalloid to those atoms.", "Electrons between the atoms, as in an electride, count as an atom's unless the density has a maximum there.", "The values leave out spin–orbit coupling.", "The remaining notes are on the crystal's structure and ground state.", "r²SCAN can give a metal moments that are too large, or that the real one lacks, and can choose the wrong order."], "caution": "The crystal's structure or ground state is in some doubt; see the notes after the results.", "values": {"mean_charges_e": {"Ni": 0.36, "V": 1.12, "Te": -0.65}, "charges_of_unlike_sites_e": {"Te1": -0.67, "Te2": -0.64}, "mean_basin_volumes_Å3": {"Ni": 13.1, "V": 12.0, "Te": 31.4}}, "structure": {"cell": {"a": 13.9, "b": 3.936, "c": 6.697, "beta": 117.46}, "sites": [["Ni", "2a", 0, 0, 0], ["V", "4i", 0.2569, 0, 0.2994], ["Te", "4i", 0.108, 0, 0.444], ["Te", "4i", 0.3646, 0, 0.0226]], "relaxed_in": "r²SCAN", "starting_structure": "a calculated one from the Alexandria database"}, "ground_state": {"method": "r²SCAN", "program": "our DFT code", "energy_above_hull_meV_per_atom": 52, "magnetic_order": "antiferromagnetic", "kind_of_order_is_decided_in_this_method": false}, "notes_on_the_results": {"notes": ["The remaining notes are on the crystal's structure and ground state.", "The magnetic order is undecided, since the lowest states are too close to rank with confidence.", "In its magnetic order, a distortion shifts atoms by up to 0.03 Å, which is averaged out in the structure that is given."]}, "run_times": {"this_property": ["Our DFT code, r²SCAN single point with Bader charges (14 atoms, 256 k-points, spin-polarised): 2.1 min on 16 vCPUs (AMD EPYC)."]}}